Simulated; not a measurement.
{"material": "Ru(0001) on TiN(001) (rock salt structure)", "family": "metal films on conducting carbides and nitrides", "design": {"metal": "Ru(0001)", "substrate": "TiN(001)"}, "interface": "Ru(0001) on TiN(001) (rock salt structure)", "metal_structure": "hcp", "model": "A clean film on a clean face, at 0 K. It is strained to a common cell with at least six of its atoms to a layer, and never to a smaller one or a multiple of that, even where the two lattices match, so it usually meets the face at many different sites. The work of adhesion is the work to part them, or twice the metal's surface energy if that is less. The contact angle follows from it by the Young–Dupré equation.", "method": "r²SCAN+rVV10 with PAW at 450 eV, in the DFT code. The learned potential PET-MAD searched for the face's reconstruction and the film's placing, and DFT relaxed the lowest that it found, with the ceramic's lower half held and the film's outer layers rigid. There is no dipole correction. Each material's crystal and surface energy, and an insulator's band edges, were calculated once beforehand, and aren't among this design's timed runs.", "check_against_measurements": {"summary": "The work of adhesion was compared with published wetting, mostly read at second hand (Samsonov 1980, Xiao 1996, Nicholas 1998, Frage 2002, and others). Nearly all is of liquid drops, whose works were divided by 0.78, the median ratio of the liquids' measured tensions to the calculated surface energies. Only six pairs on these crystals were scored, too few for a verdict. Changes between Ag, Cu, Co and Ni on TiN were 0.89 J/m² off, against 1.68 for predicting none. The one change of substrate was 2.7 J/m² off, against a single doubtful angle for Co on ZrN, so the least change is supported only for a change of metal. On TiN and TiC, Ag, Cu, Co and Sn came out 0.5 to 1.2 J/m² too high. Pairs that reacted in the laboratory or were disputed were left out, though some are allowed here, such as Co on TiC. The angle was not scored, and the height is unchecked. Those six are all on the rock salt structure. Two that were found later, Cu on Mo₂C and Ag on Ti₂SnC, were missed by 0.1 and 0.2 J/m². The second was calculated to wet fully, so its value is just twice silver's surface energy. The other structures are unchecked, as are films of Sb, Bi and compounds.", "properties": {"work of adhesion": {"bar": "missed, with an error in a change of 1.30 J/m² where at most 0.45 was allowed, on 4 independent changes where 8 were needed", "least_change_taken_as_resolved": "1.5 J/m²"}}}, "known_limit": "The work to part is the strained film's, while the metal's surface energy is the unstrained one. The contact angle, the cap on the work of adhesion and any interface energy therefore mix the two, and may be biased where the strain changes the film's area by over 5%, as it does in this cell. The size of that bias wasn't calculated.", "work_of_adhesion_J_per_m2": 2.82, "work_to_part_J_per_m2": 2.82, "work_to_part_before_sides_relax_J_per_m2": 4.0, "work_to_part_by_PET_MAD_J_per_m2": 1.65, "given_back_as_sides_relax_J_per_m2": {"film": 0.54, "ceramic": 0.65}, "contact_angle_degrees": 98, "metal_surface_energy_J_per_m2": 3.24, "ceramic_surface_energy_mean_of_both_faces_J_per_m2": 1.86, "first_layer_above_highest_ceramic_atom_angstrom": 2.16, "first_layer_to_nearest_ceramic_atom": {"Ru–Ti": {"least_angstrom": 2.42, "mean_angstrom": 2.61, "film_atoms": 15, "film_atoms_near_the_least": 15, "near_means_within_angstrom": 0.35}, "Ru–N": {"least_angstrom": 2.16, "mean_angstrom": 2.61, "film_atoms": 15, "film_atoms_near_the_least": 7, "near_means_within_angstrom": 0.35}}, "in_the_top_angstrom_of_a_cell_of_the_bare_face": "1 N and 1 Ti", "area_angstrom2": 89.3, "film_principal_strains": [-0.0087, -0.0461], "angle_as_laid_between_film_shortest_in_plane_bond_and_face_shortest_repeat_degrees": 4.4, "k_mesh": [3, 3, 1], "structure_relaxed_by_PET_MAD": {"cell_angstrom": [[2.988, 8.963, 0.0], [-8.963, 2.988, 0.0], [0.0, 0.0, 26.283]], "elements": ["Ti", "Ti", "Ti", "Ti", "Ti", "Ti", "Ti", "Ti", "Ti", "Ti", "N", "N", "N", "N", "N", "N", "N", "N", "N", "N", "Ti", "Ti", "Ti", "Ti", "Ti", "Ti", "Ti", "Ti", "Ti", "Ti", "N", "N", "N", "N", "N", "N", "N", "N", "N", "N", "Ti", "Ti", "Ti", "Ti", "Ti", "Ti", "Ti", "Ti", "Ti", "Ti", "N", "N", "N", "N", "N", "N", "N", "N", "N", "N", "Ti", "Ti", "Ti", "Ti", "Ti", "Ti", "Ti", "Ti", "Ti", "Ti", "N", "N", "N", "N", "N", "N", "N", "N", "N", "N", "Ru", "Ru", "Ru", "Ru", "Ru", "Ru", "Ru", "Ru", "Ru", "Ru", "Ru", "Ru", "Ru", "Ru", "Ru", "Ru", "Ru", "Ru", "Ru", "Ru", "Ru", "Ru", "Ru", "Ru", "Ru", "Ru", "Ru", "Ru", "Ru", "Ru", "Ru", "Ru", "Ru", "Ru", "Ru", "Ru", "Ru", "Ru", "Ru", "Ru", "Ru", "Ru", "Ru", "Ru", "Ru", "Ru", "Ru", "Ru", "Ru", "Ru", "Ru", "Ru", "Ru", "Ru", "Ru", "Ru", "Ru", "Ru", "Ru", "Ru"], "positions_angstrom": [[-4.482, 4.481, 5.66], [-4.482, 7.469, 5.66], [-4.482, 10.456, 5.66], [-1.494, 4.481, 5.66], [-1.494, 7.469, 5.66], [-1.494, 10.456, 5.66], [-7.469, 4.481, 5.66], [1.494, 4.481, 5.66], [1.494, 7.469, 5.66], [-1.494, 1.493, 5.66], [-5.976, 5.975, 5.5], [-5.976, 8.963, 5.5], [2.987, 8.963, 5.5], [-2.988, 5.975, 5.5], [-2.988, 8.963, 5.5], [-5.976, 2.987, 5.5], [-0.0, 2.987, 5.5], [-0.0, 5.975, 5.5], [-0.0, 8.963, 5.5], [-2.988, 2.987, 5.5], [-5.975, 2.988, 7.657], [-5.975, 5.975, 7.657], [-5.975, 8.963, 7.657], [-2.988, 2.988, 7.657], [-2.988, 5.975, 7.657], [-2.988, 8.963, 7.657], [0.0, 0.0, 7.657], [-0.0, 2.988, 7.657], [-0.0, 5.975, 7.657], [-0.0, 8.963, 7.657], [-4.482, 4.481, 7.657], [-4.482, 7.469, 7.657], [-4.482, 10.457, 7.657], [-1.494, 4.481, 7.657], [-1.494, 7.469, 7.657], [-4.482, 1.494, 7.657], [-7.469, 4.481, 7.657], [1.494, 4.481, 7.657], [1.494, 7.469, 7.657], [-1.494, 1.494, 7.657], [-4.476, 4.48, 9.776], [-4.5, 7.466, 9.736], [-4.464, 10.464, 9.75], [-1.504, 4.469, 9.774], [-1.496, 7.462, 9.708], [-4.471, 1.515, 9.765], [-7.466, 4.487, 9.776], [1.474, 4.473, 9.755], [1.509, 7.462, 9.731], [-1.496, 1.505, 9.771], [-5.976, 5.974, 9.824], [-5.974, 8.959, 9.809], [0.006, 0.002, 9.815], [-2.99, 5.968, 9.797], [-2.983, 8.97, 9.78], [-5.961, 2.993, 9.843], [-0.009, 2.986, 9.848], [-0.002, 5.963, 9.794], [0.007, 8.968, 9.778], [-2.984, 2.991, 9.858], [-6.023, 2.982, 12.047], [-5.914, 6.014, 11.991], [-5.991, 8.962, 11.963], [-2.967, 2.978, 12.113], [-2.977, 6.047, 11.938], [-2.963, 8.917, 11.891], [2.953, 8.92, 11.946], [0.084, 3.003, 12.066], [-0.037, 6.025, 11.934], [-0.011, 8.887, 11.882], [-4.464, 4.527, 11.977], [-4.501, 7.493, 11.819], [-4.457, 10.43, 11.867], [-1.502, 4.509, 11.931], [-1.495, 7.468, 11.766], [-1.478, 10.439, 11.895], [-7.467, 4.482, 11.866], [1.469, 4.514, 11.9], [1.517, 7.442, 11.813], [-1.499, 1.456, 11.934], [-2.788, 7.656, 14.374], [-4.084, 10.066, 13.92], [-6.645, 10.257, 14.324], [-9.18, 10.476, 14.372], [-2.617, 12.169, 14.52], [-5.189, 12.417, 14.439], [-7.727, 12.707, 13.963], [-1.424, 9.847, 13.949], [-1.222, 14.266, 14.139], [-3.8, 14.525, 14.431], [-6.393, 14.805, 14.519], [-0.016, 11.991, 14.551], [-2.333, 16.747, 14.33], [-4.893, 16.904, 14.014], [-7.541, 17.123, 14.065], [-1.456, 8.271, 16.49], [-2.646, 10.602, 16.472], [-5.235, 10.828, 16.412], [-7.836, 11.061, 16.482], [-1.253, 12.859, 16.569], [-3.842, 13.034, 16.57], [-6.451, 13.217, 16.518], [-9.022, 13.385, 16.486], [0.158, 14.995, 16.384], [-2.417, 15.214, 16.443], [-5.016, 15.447, 16.524], [-7.616, 15.655, 16.571], [-4.034, 8.468, 16.472], [-6.629, 8.638, 16.378], [-6.218, 17.789, 16.384], [-2.793, 7.577, 18.655], [-3.988, 9.967, 18.655], [-6.577, 10.166, 18.655], [-9.166, 10.366, 18.655], [-2.594, 12.158, 18.655], [-5.183, 12.357, 18.655], [-7.772, 12.557, 18.655], [-1.399, 9.768, 18.655], [-1.199, 14.349, 18.655], [-3.789, 14.548, 18.655], [-6.378, 14.748, 18.655], [-0.004, 11.959, 18.655], [-2.394, 16.739, 18.655], [-4.984, 16.938, 18.655], [-7.573, 17.138, 18.655], [-1.465, 8.241, 20.783], [-2.66, 10.631, 20.783], [-5.249, 10.83, 20.783], [-7.839, 11.03, 20.783], [-1.266, 12.822, 20.783], [-3.855, 13.021, 20.783], [-6.444, 13.22, 20.783], [-9.034, 13.42, 20.783], [0.128, 15.013, 20.783], [-2.461, 15.212, 20.783], [-5.05, 15.411, 20.783], [-7.639, 15.611, 20.783], [-4.054, 8.44, 20.783], [-6.644, 8.64, 20.783], [-6.245, 17.802, 20.783]]}, "structure_relaxed_by_DFT": {"cell_angstrom": [[2.988, 8.963, 0.0], [-8.963, 2.988, 0.0], [0.0, 0.0, 26.283]], "elements": ["Ti", "Ti", "Ti", "Ti", "Ti", "Ti", "Ti", "Ti", "Ti", "Ti", "N", "N", "N", "N", "N", "N", "N", "N", "N", "N", "Ti", "Ti", "Ti", "Ti", "Ti", "Ti", "Ti", "Ti", "Ti", "Ti", "N", "N", "N", "N", "N", "N", "N", "N", "N", "N", "Ti", "Ti", "Ti", "Ti", "Ti", "Ti", "Ti", "Ti", "Ti", "Ti", "N", "N", "N", "N", "N", "N", "N", "N", "N", "N", "Ti", "Ti", "Ti", "Ti", "Ti", "Ti", "Ti", "Ti", "Ti", "Ti", "N", "N", "N", "N", "N", "N", "N", "N", "N", "N", "Ru", "Ru", "Ru", "Ru", "Ru", "Ru", "Ru", "Ru", "Ru", "Ru", "Ru", "Ru", "Ru", "Ru", "Ru", "Ru", "Ru", "Ru", "Ru", "Ru", "Ru", "Ru", "Ru", "Ru", "Ru", "Ru", "Ru", "Ru", "Ru", "Ru", "Ru", "Ru", "Ru", "Ru", "Ru", "Ru", "Ru", "Ru", "Ru", "Ru", "Ru", "Ru", "Ru", "Ru", "Ru", "Ru", "Ru", "Ru", "Ru", "Ru", "Ru", "Ru", "Ru", "Ru", "Ru", "Ru", "Ru", "Ru", "Ru", "Ru"], "positions_angstrom": [[-4.482, 4.481, 5.66], [-4.482, 7.469, 5.66], [-4.482, 10.456, 5.66], [-1.494, 4.481, 5.66], [-1.494, 7.469, 5.66], [-1.494, 10.456, 5.66], [-7.469, 4.481, 5.66], [1.494, 4.481, 5.66], [1.494, 7.469, 5.66], [-1.494, 1.493, 5.66], [-5.976, 5.975, 5.5], [-5.976, 8.963, 5.5], [2.987, 8.963, 5.5], [-2.988, 5.975, 5.5], [-2.988, 8.963, 5.5], [-5.976, 2.987, 5.5], [-0.0, 2.987, 5.5], [-0.0, 5.975, 5.5], [-0.0, 8.963, 5.5], [-2.988, 2.987, 5.5], [-5.975, 2.988, 7.657], [-5.975, 5.975, 7.657], [-5.975, 8.963, 7.657], [-2.988, 2.988, 7.657], [-2.988, 5.975, 7.657], [-2.988, 8.963, 7.657], [0.0, 0.0, 7.657], [0.0, 2.988, 7.657], [0.0, 5.975, 7.657], [0.0, 8.963, 7.657], [-4.482, 4.481, 7.657], [-4.482, 7.469, 7.657], [-4.482, 10.457, 7.657], [-1.494, 4.481, 7.657], [-1.494, 7.469, 7.657], [-4.482, 1.494, 7.657], [-7.469, 4.481, 7.657], [1.494, 4.481, 7.657], [1.494, 7.469, 7.657], [-1.494, 1.494, 7.657], [-4.482, 4.477, 9.77], [-4.507, 7.47, 9.73], [-4.455, 10.463, 9.75], [-1.506, 4.479, 9.767], [-1.494, 7.466, 9.716], [-4.47, 1.509, 9.769], [-7.471, 4.483, 9.763], [1.466, 4.479, 9.75], [1.518, 7.466, 9.73], [-1.496, 1.508, 9.778], [-5.984, 5.977, 9.808], [-5.975, 8.963, 9.792], [0.005, 0.002, 9.806], [-2.997, 5.976, 9.79], [-2.987, 8.966, 9.78], [-5.969, 2.994, 9.818], [-0.01, 2.987, 9.821], [-0.001, 5.974, 9.788], [0.008, 8.966, 9.781], [-2.988, 2.992, 9.819], [-6.036, 2.979, 12.0], [-5.938, 6.005, 11.942], [-5.978, 8.961, 11.905], [-2.99, 3.006, 12.042], [-2.978, 6.049, 11.92], [-2.969, 8.915, 11.893], [2.953, 8.937, 11.932], [0.063, 3.013, 12.002], [-0.021, 6.026, 11.923], [-0.016, 8.893, 11.89], [-4.48, 4.536, 11.915], [-4.524, 7.489, 11.813], [-4.443, 10.426, 11.869], [-1.511, 4.524, 11.891], [-1.496, 7.471, 11.734], [-1.477, 10.43, 11.878], [-7.48, 4.486, 11.86], [1.456, 4.518, 11.874], [1.543, 7.444, 11.82], [-1.51, 1.456, 11.915], [-2.768, 7.612, 14.288], [-4.059, 10.047, 13.963], [-6.651, 10.234, 14.2], [-9.19, 10.438, 14.286], [-2.59, 12.156, 14.442], [-5.169, 12.409, 14.342], [-7.73, 12.668, 13.985], [-1.408, 9.819, 13.956], [-1.206, 14.264, 14.118], [-3.784, 14.506, 14.347], [-6.373, 14.778, 14.441], [0.003, 11.967, 14.462], [-2.31, 16.714, 14.209], [-4.886, 16.87, 14.003], [-7.539, 17.105, 14.0], [-1.453, 8.262, 16.405], [-2.647, 10.612, 16.413], [-5.246, 10.831, 16.336], [-7.835, 11.047, 16.38], [-1.232, 12.833, 16.497], [-3.826, 13.019, 16.491], [-6.428, 13.215, 16.455], [-9.014, 13.402, 16.44], [0.163, 15.013, 16.362], [-2.431, 15.229, 16.376], [-5.019, 15.439, 16.444], [-7.608, 15.64, 16.486], [-4.027, 8.446, 16.378], [-6.61, 8.64, 16.307], [-6.209, 17.801, 16.358], [-2.785, 7.574, 18.554], [-3.98, 9.964, 18.554], [-6.57, 10.163, 18.554], [-9.159, 10.362, 18.554], [-2.586, 12.155, 18.554], [-5.175, 12.354, 18.554], [-7.765, 12.553, 18.554], [-1.391, 9.765, 18.554], [-1.192, 14.346, 18.554], [-3.781, 14.545, 18.554], [-6.37, 14.744, 18.554], [0.003, 11.956, 18.554], [-2.387, 16.736, 18.554], [-4.976, 16.935, 18.554], [-7.565, 17.134, 18.554], [-1.457, 8.238, 20.682], [-2.652, 10.628, 20.682], [-5.242, 10.827, 20.682], [-7.831, 11.026, 20.682], [-1.258, 12.819, 20.682], [-3.848, 13.018, 20.682], [-6.437, 13.217, 20.682], [-9.026, 13.416, 20.682], [0.136, 15.01, 20.682], [-2.453, 15.209, 20.682], [-5.043, 15.408, 20.682], [-7.632, 15.607, 20.682], [-4.047, 8.437, 20.682], [-6.636, 8.636, 20.682], [-6.238, 17.798, 20.682]]}, "run_times": ["search of a film's placings with PET-MAD (140 atoms): 119 s on 16 vCPUs (AMD EPYC).", "r²SCAN+rVV10 relaxation of a slab, 5 runs (60 to 140 atoms): 42 to 567 s each on 16 vCPUs (AMD EPYC)."]}